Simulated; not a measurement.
{"material": "amorphous As₃₅Ge₂₃Ag₅Se₃₇", "nominal_atomic_percent": {"Ag": 5.0, "As": 35.0, "Ge": 23.0, "Se": 37.0}, "how_its_cells_were_made": "The learned potential PET-MAD-S 1.6 cooled 6 melts of about 100 atoms (starting temperature 1000 to 1100 K) at 7.9 to 8.9 K/ps, under 1 GPa and with its pressure corrected to DFT's, to 45% of their starting temperature, and then to 300 K in a few ps. VASP, in r²SCAN+rVV10 without spin, then relaxed each glass's atoms and volume at 0 K. The melts were cooled under a load, which was chosen to bring six trial glasses near their measured densities. So fast a quench leaves more disorder than a real glass has, and the composition may really crystallise or unmix.", "cell": "Number 1 of 6. One cell's values scatter about the glass's.", "atoms_in_the_cell": {"Ag": 5, "As": 35, "Ge": 23, "Se": 37}, "structure": {"method": "A learned potential's quench, last relaxed in r²SCAN+rVV10 by our DFT code.", "cubic_cell_side_angstrom": 13.746, "positions_angstrom": {"Ag": [[0.74, 2.55, 7.27], [4.5, 3.13, 10.39], [5.35, 1.45, 8.06], [2.11, 0.64, 2.75], [2.9, 4.83, 13.53]], "As": [[4.36, 5.1, 5.05], [7.78, 0.04, 9.59], [6.55, 4.14, 7.87], [4.98, 5.21, 1.33], [4.27, 12.89, 2.16], [5.56, 2.98, 2.23], [7.02, 11.58, 8.77], [13.16, 8.7, 4.31], [4.13, 7.03, 6.72], [11.44, 9.9, 11.31], [5.75, 6.45, 8.47], [7.83, 0.6, 6.18], [10.83, 0.92, 12.11], [13.08, 13.74, 5.88], [6.25, 10.21, 2.39], [0.47, 1.79, 4.73], [12.8, 0.75, 10.48], [4.04, 10.51, 1.36], [3.74, 9.41, 8.66], [9.84, 9.92, 13.35], [11.86, 9.31, 6.32], [6.05, 1.91, 5.06], [11.14, 6.04, 11.46], [9.69, 12.77, 10.87], [11.37, 5.7, 6.05], [12.8, 7.85, 11.74], [5.63, 0.82, 10.73], [4.14, 6.6, 3.12], [1.78, 9.06, 5.01], [11.11, 1.04, 6.98], [6.7, 4.28, 5.4], [4.98, 10.91, 10.12], [10.14, 7.82, 5.36], [5.32, 11.77, 4.09], [8.81, 4.11, 0.91]], "Ge": [[11.7, 1.9, 1.29], [13.5, 4.95, 2.54], [10.72, 11.3, 5.42], [3.87, 5.55, 9.9], [1.75, 8.45, 10.17], [6.45, 1.03, 13.08], [12.96, 10.65, 0.56], [2.14, 9.54, 2.58], [10.72, 5.4, 0.04], [7.27, 6.0, 1.17], [6.02, 8.06, 3.6], [3.73, 12.99, 10.47], [7.88, 3.08, 12.57], [7.53, 12.83, 4.23], [9.54, 6.6, 8.68], [13.02, 8.21, 0.41], [2.03, 10.99, 7.95], [6.64, 12.68, 0.8], [5.85, 7.94, 11.66], [3.64, 1.38, 5.85], [0.85, 1.02, 12.25], [0.28, 4.66, 10.86], [3.47, 2.94, 3.69]], "Se": [[8.28, 11.55, 12.38], [2.07, 3.08, 11.68], [11.17, 7.21, 1.56], [4.49, 2.09, 0.23], [12.36, 2.99, 3.7], [12.6, 3.91, 0.05], [0.84, 11.46, 2.03], [8.19, 0.19, 2.23], [11.89, 6.41, 8.31], [10.84, 11.47, 1.14], [9.68, 1.84, 5.21], [13.49, 6.38, 5.08], [5.43, 8.82, 5.77], [1.42, 7.6, 1.29], [8.02, 6.78, 3.27], [9.69, 2.72, 11.02], [1.91, 3.74, 2.06], [1.88, 11.38, 5.58], [0.17, 9.74, 8.65], [0.09, 0.69, 0.75], [9.12, 7.27, 10.92], [8.66, 10.7, 4.45], [1.65, 6.04, 9.01], [8.98, 4.38, 8.07], [7.04, 8.07, 0.06], [8.6, 8.14, 7.17], [5.48, 12.59, 7.31], [2.52, 13.01, 12.51], [12.89, 2.9, 9.37], [13.25, 11.28, 12.01], [3.32, 3.18, 7.55], [10.27, 12.57, 7.43], [4.77, 10.17, 12.34], [6.53, 4.57, 11.36], [2.1, 13.28, 8.75], [3.56, 6.84, 11.91], [11.97, 12.72, 4.02]]}}, "density": {"method": "The volume that VASP's r²SCAN+rVV10 gave after the learned potential's quench.", "known_error": "It was about 4% under the measured density in 32 chalcogenide glasses and films.", "g_per_cm3": 4.96}, "thermal_conductivity": {"method": "Calculated by the harmonic theory of Allen and Feldman, in r²SCAN+rVV10 without spin, by our plane-wave PAW DFT code. That relaxed the cell's atoms again at its volume, to 0.003 eV/Å, and found its force constants by perturbation theory, at 420 eV and Γ. They were interpolated to 4×4×4 wavevectors. The long-ranged forces of the Born charges are left out in this cell, where the filled and empty levels at that k-point, which may be a defect's, lie within 0.5 eV, and the levels there are smeared by 0.05 eV. A mode's diffusivity sums its couplings to the others by the heat flux, and we gave that sum's delta function a Gaussian's standard deviation of 0.42 meV, which is four spacings of the lower half of the modes. The modes have Bose–Einstein statistics, and the structure is frozen at every temperature. Anharmonicity, the long free paths of sound waves, any electrons' heat and a film's interfaces are left out.", "known_error": "It usually reads low, and it failed its check on changes. For about 35 chalcogenide glasses and films at room temperature, it gave a median of about 0.75 of the measured value, and 0.6 to 1.15 for eight in ten. Most bulk selenides read about 0.7, as did Ge₂Sb₂Te₅, the best-measured film, while one laboratory's films and two Te-rich glasses mostly read high. It followed the changes among bulk Ge–Ga–Se glasses, but among like tellurides it did worse than assuming none. Other temperatures are unchecked, and many such glasses soften or crystallise below 600 K.", "at_300_k_w_per_m_k": 0.186, "along_x_y_and_z_at_300_k_w_per_m_k": [0.189, 0.176, 0.193], "by_temperature_w_per_m_k": {"100 K": 0.166, "150 K": 0.177, "200 K": 0.182, "250 K": 0.185, "300 K": 0.186, "400 K": 0.187, "500 K": 0.188, "600 K": 0.188}}, "run_times": ["r²SCAN+rVV10 relaxation, perturbation theory and Allen–Feldman sums in our DFT code (100 atoms): 3,227 s on 16 vCPUs (AMD EPYC)."]}